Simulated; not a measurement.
{"material": "Zr₃Au on SiGe(001)", "family": "metallic compounds on silicon and germanium", "design": {"semiconductor": "SiGe", "face": "(001)", "contact": "Zr3Au"}, "name": "Zr₃Au on SiGe(001)", "semiconductor": "SiGe", "semiconductor_face": "(001)", "contact": "Zr3Au", "contact_structure": "relaxed from COD 1510331", "contact_space_group": "Pm-3n", "spin": "none, so any magnetic order is left out", "terminating_element": null, "segregated_element": null, "method": "Periodic cells of alternating semiconductor and contact, each with two interfaces and its own orientation of the contact, which takes the strain. The learned potential PET-MAD chose each cell's endings and arrangement. Our DFT code then relaxed all but the semiconductor's middle in r²SCAN (PAW, 480 eV). A barrier joins r²SCAN's Fermi level to the bulk's HSE06 band edges through the electrostatic potential in that middle, with spin–orbit coupling in the valence edge. It and the interface energy are means of the cell's two interfaces. The interface energy is against the bulk semiconductor and the strained contact, whose strain energy is the learned potential's, at the chemical potentials given, which are in the middle of any range that is left free, and against the pure element for any added atoms. That with no reservoir has each cell at the potentials that favour it least, of those that the two crystals allow. A relaxation has settled once its forces are under 0.12 eV/Å and the next step promises under 0.03 eV, or once they are under 0.35 eV/Å and two steps have gained under 0.03 eV.", "check_against_measurements": {"summary": "This method failed its comparison with measurements on such contacts. Against published barriers of 12 compound contacts on Si and Ge, half of them sputtered nitrides and most with one reading, it was 0.30 eV off (root mean square). The difference between two contacts was 0.36 eV off, which is worse than the 0.26 eV of predicting none, and had the right sign in only 7 of 18 pairs that differ by 0.2 eV or more. Three of the nitrides, including the worst miss, had an amorphous layer at the interface, which the calculation lacks, but it fails without them too. SiGe and interface energies are unchecked. So these values are this method's, and aren't known to be a real contact's.", "properties": {}}, "notes": ["every interface is clean and at 0 K; the search lets the outer 3 to 4 Å of each crystal mix, which for a reactive metal can take up most or all of the contact, as that may be only 11 Å thick", "the search is short and can miss the lowest arrangement, and the barriers have no image lowering or band bending", "the k-mesh is shifted to leave out the zone's centre, so states at a band's very edge aren't sampled; a negative barrier means that the Fermi level lies in the band, and its size is rough", "VASP supplied the band edges' small steps from the k-mesh to the true extrema, and the spin–orbit shift", "SiGe is an ordered crystal, which stands for the alloy with equal parts"], "caution": "Some of these results are doubtful; see the notes after them.", "electron_barrier_eV": 0.43, "hole_barrier_eV": 0.61, "hse06_band_gap_eV": 1.03, "interface_energy_J_per_m2": -0.34, "interface_energy_with_no_reservoir_J_per_m2": -0.13, "values_are": "means over the cells", "cells_without_a_result": 0, "barrier_standard_error_eV": 0.19, "barrier_standard_error_is": "from the difference between a cell's two interfaces", "chemical_potentials_against_the_elements_eV": {"Si": 0.01, "Ge": 0.01, "Zr": -0.25, "Au": -0.78}, "cells": [{"contact_face": "(100)", "contact_strains_percent": [0.7, 0.7], "area_angstrom2": 61.5, "formula": "Au8Ge34Si32Zr30", "electron_barrier_eV": 0.43, "hole_barrier_eV": 0.61, "interface_energy_J_per_m2": -0.34, "rough_electron_barriers_at_the_semiconductors_upper_and_lower_faces_from_the_field_in_its_middle_eV": [0.62, 0.24], "depth_of_the_deepest_atom_whose_bonding_differs_from_the_bulks_angstrom": 5.6, "k_mesh": [4, 4, 1], "largest_force_eV_per_angstrom": 0.096, "relaxation_settled": true, "thickest_mixed_layer_angstrom": 2.2, "contact_atoms": 38, "contact_atoms_over_3.6_angstrom_from_the_semiconductors": 18, "structure_from_the_learned_potential": {"lattice_angstrom": [[7.841, 0.0, 0.0], [0.0, 7.841, 0.0], [-1.821, 0.606, 35.233]], "species": ["Zr", "Zr", "Au", "Au", "Zr", "Zr", "Zr", "Zr", "Zr", "Zr", "Ge", "Si", "Si", "Ge", "Si", "Si", "Zr", "Zr", "Ge", "Ge", "Ge", "Ge", "Si", "Si", "Si", "Si", "Ge", "Ge", "Ge", "Ge", "Si", "Si", "Si", "Si", "Ge", "Ge", "Ge", "Ge", "Si", "Si", "Si", "Si", "Ge", "Ge", "Ge", "Ge", "Si", "Si", "Si", "Si", "Ge", "Ge", "Ge", "Ge", "Si", "Si", "Si", "Si", "Ge", "Ge", "Ge", "Ge", "Si", "Si", "Si", "Si", "Ge", "Ge", "Ge", "Ge", "Si", "Si", "Si", "Si", "Zr", "Zr", "Ge", "Ge", "Ge", "Ge", "Zr", "Zr", "Zr", "Zr", "Zr", "Zr", "Au", "Au", "Zr", "Zr", "Au", "Au", "Zr", "Zr", "Zr", "Zr", "Zr", "Zr", "Au", "Au", "Zr", "Zr", "Zr", "Zr"], "cartesian_positions_angstrom": [[1.124, 3.411, -13.575], [5.054, 7.29, -13.579], [3.041, 5.385, -12.462], [7.017, 1.399, -12.451], [6.046, 4.315, -12.387], [2.11, 0.492, -12.291], [4.082, 2.367, -12.132], [7.986, 6.34, -11.93], [1.092, 3.473, -10.486], [5.118, 7.518, -10.475], [4.031, 4.369, -10.284], [2.377, 6.528, -10.178], [6.186, 2.425, -10.15], [8.104, 0.693, -10.048], [6.477, 5.068, -9.911], [2.885, 1.384, -9.817], [0.29, 6.142, -8.257], [3.996, 5.793, -8.027], [1.856, 3.795, -7.783], [5.975, 3.579, -7.799], [5.851, 0.256, -7.776], [2.168, 0.273, -7.698], [3.856, 3.814, -6.323], [4.049, 0.031, -6.206], [0.015, 3.895, -6.275], [-0.004, 0.08, -6.283], [3.921, 5.881, -4.852], [3.921, 1.96, -4.852], [0.0, 5.881, -4.852], [0.0, 1.96, -4.852], [5.881, 1.96, -3.465], [5.881, 5.881, -3.465], [1.96, 1.96, -3.465], [1.96, 5.881, -3.465], [5.881, 3.921, -2.079], [5.881, 0.0, -2.079], [1.96, 3.921, -2.079], [1.96, 0.0, -2.079], [0.0, 0.0, -0.693], [0.0, 3.921, -0.693], [3.921, 0.0, -0.693], [3.921, 3.921, -0.693], [0.0, 1.96, 0.693], [0.0, 5.881, 0.693], [3.921, 1.96, 0.693], [3.921, 5.881, 0.693], [1.96, 5.881, 2.079], [1.96, 1.96, 2.079], [5.881, 5.881, 2.079], [5.881, 1.96, 2.079], [1.96, 0.0, 3.465], [1.96, 3.921, 3.465], [5.881, 0.0, 3.465], [5.881, 3.921, 3.465], [3.921, 3.921, 4.852], [3.921, 0.0, 4.852], [7.841, 3.921, 4.852], [7.841, 0.0, 4.852], [3.886, 5.877, 6.292], [3.926, 1.959, 6.191], [7.854, 5.891, 6.279], [7.85, 1.954, 6.222], [1.996, 1.976, 7.565], [5.864, 1.946, 7.58], [5.877, 5.943, 7.661], [1.941, 5.863, 7.764], [6.017, 3.916, 8.919], [1.935, 0.082, 9.014], [1.999, 3.833, 9.089], [5.771, 0.063, 9.097], [0.009, 0.828, 10.261], [7.78, 3.202, 10.392], [4.213, 3.69, 10.418], [3.77, 0.404, 10.576], [6.138, 7.089, 11.865], [2.23, 3.054, 11.926], [5.018, 1.944, 12.218], [0.999, 5.847, 12.227], [4.333, 5.064, 12.581], [0.464, 0.954, 12.696], [7.085, 3.903, 13.076], [3.165, 7.774, 13.14], [2.24, 4.959, 14.628], [6.168, 1.054, 14.638], [4.204, 3.015, 14.682], [0.272, 6.877, 14.754], [1.319, 2.113, 14.863], [5.246, 6.014, 14.87], [3.209, 0.065, 16.086], [7.11, 3.961, 16.091], [1.25, 5.94, 17.438], [5.173, 2.025, 17.424], [6.153, 6.955, 17.48], [2.242, 3.03, 17.476], [4.202, 4.994, 17.507], [0.28, 1.07, 17.496], [3.192, 0.058, 18.858], [7.134, 3.981, 18.863], [5.188, 5.962, 20.271], [1.261, 2.03, 20.269], [2.206, 4.945, 20.202], [6.141, 1.014, 20.222], [4.187, 2.963, 20.187], [0.248, 6.911, 20.206]]}, "structure_relaxed_in_r2scan": {"lattice_angstrom": [[7.841, 0.0, 0.0], [0.0, 7.841, 0.0], [-1.85, 0.637, 35.216]], "species": ["Zr", "Zr", "Au", "Au", "Zr", "Zr", "Zr", "Zr", "Zr", "Zr", "Ge", "Si", "Si", "Ge", "Si", "Si", "Zr", "Zr", "Ge", "Ge", "Ge", "Ge", "Si", "Si", "Si", "Si", "Ge", "Ge", "Ge", "Ge", "Si", "Si", "Si", "Si", "Ge", "Ge", "Ge", "Ge", "Si", "Si", "Si", "Si", "Ge", "Ge", "Ge", "Ge", "Si", "Si", "Si", "Si", "Ge", "Ge", "Ge", "Ge", "Si", "Si", "Si", "Si", "Ge", "Ge", "Ge", "Ge", "Si", "Si", "Si", "Si", "Ge", "Ge", "Ge", "Ge", "Si", "Si", "Si", "Si", "Zr", "Zr", "Ge", "Ge", "Ge", "Ge", "Zr", "Zr", "Zr", "Zr", "Zr", "Zr", "Au", "Au", "Zr", "Zr", "Au", "Au", "Zr", "Zr", "Zr", "Zr", "Zr", "Zr", "Au", "Au", "Zr", "Zr", "Zr", "Zr"], "cartesian_positions_angstrom": [[1.131, 3.414, -13.554], [5.064, 7.306, -13.561], [3.051, 5.383, -12.477], [7.023, 1.411, -12.48], [6.067, 4.328, -12.359], [2.116, 0.489, -12.252], [4.08, 2.349, -12.119], [7.998, 6.333, -11.975], [1.133, 3.455, -10.502], [5.101, 7.51, -10.512], [4.069, 4.384, -10.302], [2.364, 6.51, -10.214], [6.208, 2.444, -10.136], [8.093, 0.675, -10.055], [6.504, 5.078, -9.898], [2.895, 1.374, -9.761], [0.353, 6.142, -8.305], [3.945, 5.812, -8.075], [1.866, 3.794, -7.764], [5.972, 3.58, -7.818], [5.862, 0.155, -7.783], [2.148, 0.281, -7.652], [3.857, 3.831, -6.297], [4.052, 0.036, -6.203], [-0.006, 3.88, -6.275], [0.003, 0.082, -6.272], [3.921, 5.881, -4.852], [3.921, 1.96, -4.852], [0.0, 5.881, -4.852], [0.0, 1.96, -4.852], [5.881, 1.96, -3.465], [5.881, 5.881, -3.465], [1.96, 1.96, -3.465], [1.96, 5.881, -3.465], [5.881, 3.921, -2.079], [5.881, 0.0, -2.079], [1.96, 3.921, -2.079], [1.96, 0.0, -2.079], [0.0, 0.0, -0.693], [0.0, 3.921, -0.693], [3.921, 0.0, -0.693], [3.921, 3.921, -0.693], [0.0, 1.96, 0.693], [0.0, 5.881, 0.693], [3.921, 1.96, 0.693], [3.921, 5.881, 0.693], [1.96, 5.881, 2.079], [1.96, 1.96, 2.079], [5.881, 5.881, 2.079], [5.881, 1.96, 2.079], [1.96, 0.0, 3.465], [1.96, 3.921, 3.465], [5.881, 0.0, 3.465], [5.881, 3.921, 3.465], [3.921, 3.921, 4.852], [3.921, 0.0, 4.852], [7.841, 3.921, 4.852], [7.841, 0.0, 4.852], [3.9, 5.875, 6.281], [3.936, 1.957, 6.197], [7.876, 5.884, 6.266], [7.854, 1.952, 6.246], [2.014, 1.966, 7.586], [5.859, 1.933, 7.607], [5.898, 5.915, 7.633], [1.959, 5.841, 7.747], [6.004, 3.914, 8.932], [1.966, 0.052, 9.01], [2.04, 3.821, 9.11], [5.802, 0.012, 9.092], [0.041, 0.805, 10.244], [7.799, 3.204, 10.359], [4.273, 3.824, 10.534], [3.798, 0.163, 10.591], [6.18, 7.146, 11.885], [2.188, 3.209, 11.983], [4.87, 1.979, 12.167], [0.96, 5.85, 12.296], [4.339, 5.152, 12.611], [0.488, 1.027, 12.673], [7.03, 3.921, 13.083], [3.137, 7.838, 13.149], [2.208, 5.013, 14.69], [6.117, 1.084, 14.615], [4.124, 3.024, 14.693], [0.222, 6.927, 14.761], [1.269, 2.128, 14.901], [5.186, 6.042, 14.923], [3.181, 0.095, 16.051], [7.085, 3.989, 16.037], [1.225, 5.976, 17.474], [5.148, 2.062, 17.437], [6.113, 6.969, 17.491], [2.199, 3.045, 17.49], [4.167, 5.009, 17.506], [0.239, 1.088, 17.483], [3.18, 0.106, 18.846], [7.123, 4.028, 18.83], [5.166, 5.995, 20.24], [1.228, 2.054, 20.22], [2.18, 4.99, 20.188], [6.122, 1.062, 20.19], [4.167, 3.008, 20.166], [0.23, 6.955, 20.18]]}}], "notes_on_the_results": {"notes": ["in its cell the two crystals have mixed, so the interface isn't abrupt: the barrier there is that of the mixed layer found, and not of the contact's own crystal and face, and the interface energy includes the heat of that reaction, as far as this thin cell and short search let it go", "the search could add or remove atoms at the chemical potentials given, as if from a reservoir, and the interface energy includes what that gained; had the two crystals been their only source, with pure elements left over, the same cells would give −0.13 J/m², or less if those elements reacted in turn"]}, "run_times": ["structure search with the learned potential PET-MAD (104 atoms): 443 s on 16 vCPUs (AMD EPYC).", "r²SCAN relaxation in our DFT code (104 atoms): 116 s on 16 vCPUs (AMD EPYC).", "r²SCAN single point in our DFT code (104 atoms): 328 s on 16 vCPUs (AMD EPYC)."]}